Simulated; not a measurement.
{"formula": "MnGeAs2", "space_group": "I-42d", "property": "relaxed structure and ground state", "method": {"name": "r²SCAN", "program": "VASP 6.6.1", "in_general": "The crystal is relaxed with density functional theory in VASP, a plane-wave PAW code, using r²SCAN, a meta-GGA functional, with spin. DFT starts from a learned potential's guess (PET-MAD or PET-OMat) where that lies near the starting structure, and from the starting structure too where the guess goes far. A few collinear magnetic orders are tried wherever a moment survives, and the relaxation keeps the starting symmetry unless such an order lowers it. All this is at 0 K, for perfectly ordered crystals, without zero-point energy, spin–orbit coupling, a Hubbard U or long-range dispersion forces. VASP gives the energies, forces and stresses, and our own optimiser moves the atoms and the cell, with the stress corrected for the finite cutoff."}, "structure": {"cell": {"a": 5.826, "c": 11.073}, "sites": [["Mn", "4a", 0, 0, 0], ["Ge", "4b", 0, 0, 0.5], ["As", "8d", 0.2615, 0.25, 0.125]], "relaxed_in": "r²SCAN", "starting_structure": "a calculated one from the Alexandria database", "before_relaxation": {"space_group": "I-42d", "cell": {"a": 5.791, "c": 11.388}, "sites": [["Mn", "4a", 0, 0, 0], ["Ge", "4b", 0, 0, 0.5], ["As", "8d", 0.2445, 0.25, 0.125]]}}, "values": {"volume_Å3_per_atom": 23.49, "density_g_per_cm3": 4.9, "formation_energy_eV_per_atom": -0.194, "cohesive_energy_eV_per_atom": 3.4, "band_gap_eV": 1.07, "least_direct_gap_eV": 1.39, "magnetic_order": "antiferromagnetic", "net_spin_moment_μB_per_formula_unit": 0.0, "largest_atomic_spin_moment_μB": 4.09}, "notes_on_the_results": {"notes": ["Relaxed MnGeAs₂: space group I-42d, 8 atoms in the primitive cell, 23.49 Å³ per atom, 4.90 g/cm³", "Neighbours: Mn has 4 As at 2.52 Å [MnAs₄ tetrahedron]. Ge has 4 As at 2.44 Å [GeAs₄ tetrahedron]. As has 2 Ge at 2.44 Å and 2 Mn at 2.52 Å.", "Formation energy: −0.194 eV per atom, from antiferromagnetic δ-Mn (space group Im-3m, lower in r²SCAN than its usual form), Ge (space group Fd-3m) and black As (space group Cmce, not its usual form).", "Magnetism: antiferromagnetic, with no net moment. Spins are opposed in all of the Mn–Mn pairs at 4.02 Å and in none at 5.83 Å. The spins form alternating (001) layers, 2.8 Å apart. The moments within atomic spheres, whose radii are about 0.4 of each atom's shortest bond and so grow with it, are Mn ±4.09 μB.", "This is the lowest state found from six collinear starts. On the structure relaxed from parallel spins, rougher runs with fewer k-points give the states these energies in meV per Mn, by the share of Mn–Mn pairs that are opposed: this order (all at 4.05 Å and none at 5.85 Å), −118; 3/4 at 4.05 Å and half at 5.85 Å, −95; half at 4.05 Å and none at 5.85 Å, −68; half at 4.05 Å and all at 5.85 Å, −66; parallel, 0. With each relaxed and with the full k-points, this state lies 124 meV per Mn below parallel spins. The list leaves out further states, from −55 up. In the list, the state at 0 is a metal.", "Band gap (r²SCAN): 1.07 eV, indirect, from Γ to the zone-boundary point k = (0, 0, 1). The least direct gap is 1.39 eV, at a point near k = (0, 0, 0.15). Here k is in the reciprocal axes of the conventional cell."]}, "run_times": {"this_calculation": ["The learned potential PET-OMat, first guess at the structure, which DFT may not use (8 atoms): 14 s on 4 vCPUs (AMD EPYC).", "VASP, r²SCAN single point, 4 runs (8 atoms, spin-polarised, light settings): from 2.6 min (32 k-points) to 5.0 min (147 k-points) on 4 vCPUs (Intel Xeon), summing to 17 min.", "VASP, r²SCAN single point, 6 runs (spin-polarised): from 2.8 min (8 atoms, 5×5×5 k-mesh) to 14 min (16 atoms, 64 k-points, light settings) on 16 vCPUs, summing to 52 min.", "The learned potential PET-OMat, finite-difference Hessian to precondition DFT's relaxation, 2 runs (8 atoms): 9 to 10 s each on 4 vCPUs (AMD EPYC).", "VASP, r²SCAN relaxation, 2 runs (8 atoms, spin-polarised): 4.0 min (32 k-points, 3 steps) and 12 min (5×5×5 k-mesh, 6 steps) on 16 vCPUs.", "VASP, r²SCAN single point with band energies (8 atoms, 5×5×5 k-mesh, bands at 62 k-points, spin-polarised): 5.4 min on 16 vCPUs (AMD EPYC).", "Together these used 21 vCPU-hours."]}}